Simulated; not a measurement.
{"formula": "MnRh2Al8", "space_group": "Immm", "property": "altermagnetism and spin splitting", "method": {"name": "r²SCAN", "program": "dft", "known_error": "Its classing of a given order agreed with a second analysis for all 137 antiferromagnets in our tests, so it is as sure as the calculated order and structure."}, "notes": ["The remaining notes are on the crystal's structure and ground state.", "r²SCAN can give a metal moments that are too large, or that the real one lacks, and can choose the wrong order."], "values": {"is_altermagnet": false, "largest_spin_moment_within_a_sphere_μB": 2.56}, "structure": {"cell": {"a": 3.956, "b": 7.33, "c": 11.187}, "sites": [["Mn", "2a", 0, 0, 0], ["Rh", "4i", 0, 0, 0.3031], ["Al", "4h", 0, 0.1907, 0.5], ["Al", "4j", 0.5, 0, 0.148], ["Al", "8l", 0, 0.2755, 0.1586]], "relaxed_in": "r²SCAN", "starting_structure": "a calculated one from the Alexandria database"}, "ground_state": {"method": "r²SCAN", "program": "dft", "energy_above_hull_meV_per_atom": 25, "magnetic_order": "antiferromagnetic"}, "notes_on_the_results": {"notes": ["In the calculated order, spins are parallel out to 3.96 Å, and opposed in half of the Mn–Mn pairs at 6.97 Å and in all at 7.33 Å. The real crystal's pattern can be another.", "It isn't an altermagnet, since a translation takes one spin's atoms to the other's, which makes the two spins' bands the same at every k-point. None of the orders that were searched is one."]}}